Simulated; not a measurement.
{"formula": "Hf3Mo2Pd", "space_group": "Cmmm", "property": "Bader charges", "method": {"name": "r²SCAN, with Bader's analysis of the density", "program": "our DFT code", "known_error": "In our tests on over 100 crystals, our DFT code's and VASP's mean charges of an element differed by 0.01 e in the median, and by about 0.3 e at most, in perchlorates, where our DFT code's match a calculation with all the electrons."}, "notes": ["Sites are numbered by element in the order of the structure's list, and are given only where an element's atoms differ by 0.05 e or more.", "A Bader charge is not an oxidation state: in a salt it's usually smaller, and in an alloy it also counts how the atoms share the space.", "Our own script averages the atoms' charges, and gives any maximum of the density on a bond between two like atoms of a non-metal or metalloid to those atoms.", "Electrons between the atoms, as in an electride, count as an atom's unless the density has a maximum there.", "The values leave out spin–orbit coupling."], "structure": {"cell": {"a": 4.744, "b": 13.812, "c": 3.302}, "sites": [["Hf", "2a", 0, 0, 0], ["Hf", "4i", 0, 0.3298, 0], ["Mo", "4j", 0, 0.1651, 0.5], ["Pd", "2c", 0.5, 0, 0.5]], "relaxed_in": "r²SCAN", "starting_structure": "a calculated one from the Alexandria database"}, "values": {"mean_charges_e": {"Hf": 1.22, "Mo": -1.08, "Pd": -1.52}, "charges_of_unlike_sites_e": {"Hf1": 1.26, "Hf2": 1.2}, "mean_basin_volumes_Å3": {"Hf": 14.6, "Mo": 21.3, "Pd": 21.9}}, "ground_state": {"method": "r²SCAN", "program": "our DFT code", "energy_above_hull_meV_per_atom": 69, "magnetic_order": "none"}, "run_times": {"this_property": ["Our DFT code, r²SCAN single point with Bader charges (6 atoms, 864 k-points): 35 s on 4 vCPUs (AMD EPYC)."]}}